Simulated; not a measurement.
{"formula": "Sc3SnB", "space_group": "Pm-3m", "property": "electron–phonon coupling and superconductivity", "method": {"name": "Harmonic phonons and their coupling to the electrons by linear response in r²SCAN, without spin–orbit coupling, and then the isotropic Eliashberg equations, with an assumed μ* of 0.13, the conventional value (arXiv:cond-mat/9604124), which we take at the phonons' root mean square energy", "program": "dft", "known_error": "In our tests on 39 superconductors it gave 0.3 to 5.5 times the measured transition temperature, and typically 1.3 times, on 20 its λ was typically 1.5 times the value inferred from experiment, and a few metals that hardly superconduct, or don't, got transitions of up to 12 K."}, "notes": ["The mesh of phonons stands for a supercell 14 Å wide. The electrons' smearing of 0.4 eV, with which the phonons were calculated, can hide a weak charge-density wave. For the sums over the Fermi surface, the phonons and their coupling were interpolated onto a much denser mesh.", "A transition temperature of zero means that none was found down to 0.1 K."], "caution": "Some of these results are doubtful; see the notes after them.", "values": {"electron_phonon_coupling_lambda": 0.16, "lambda_by_the_element_that_moves": {"Sc": 0.1, "Sn": 0.01, "B": 0.04}, "three_lowest_branches_share_of_lambda_percent": 6, "most_strongly_coupled_share_of_the_zone_that_gives_half_of_lambda_percent": 8, "superconducting_temperature_K": 0.0, "superconducting_temperature_at_other_mu_star_K": {"0.10": 0, "0.16": 0}, "superconducting_temperature_anisotropic_K": 0.0, "sommerfeld_coefficient_with_phonon_enhancement_mJ_per_K2_per_mol_of_formula_units": 3.7, "states_of_both_spins_at_fermi_level_per_eV_per_atom": 0.27, "plasma_energy_eV": 1.5, "root_mean_square_fermi_speed_1e6_m_per_s": 0.26, "coupling_weighted_logarithmic_mean_phonon_energy_meV": 28, "coupling_weighted_root_mean_square_phonon_energy_meV": 39, "lambda_times_mean_square_phonon_energy_meV2": 240, "phonon_energy_below_which_half_of_lambda_lies_meV": 22, "highest_phonon_energy_meV": 72}, "structure": {"cell": {"a": 4.647}, "sites": [["Sc", "3c", 0, 0.5, 0.5], ["Sn", "1a", 0, 0, 0], ["B", "1b", 0.5, 0.5, 0.5]], "relaxed_in": "r²SCAN", "starting_structure": "a measured one from the Crystallography Open Database"}, "ground_state": {"method": "r²SCAN", "program": "dft", "energy_above_hull_meV_per_atom": 0, "magnetic_order": "none"}, "notes_on_the_results": {"notes": ["The density of states is averaged over much less than 0.1 eV, and a mean over that range differs from it.", "With an eighth of the points on the mesh for the Fermi surface, λ comes out within 1%. The density of states on the mesh for the Fermi surface is 7% above the converged one, so λ is probably about as much too high. The figure that is given for the states at the Fermi level is the converged one, and not the mesh's. There were 2 runs, in which the phonons' mesh, the k-points and the Fermi surface's mesh stood for supercells of the following widths. At 14, 42 and 102 Å, the Fermi surface wasn't well resolved, and λ was 0.16. The run at 14, 42 and 139 Å gave this result. The phonons' own mesh wasn't refined. The phonons were calculated directly at none of the wavevectors that would double the primitive cell, so an instability there could be missed.", "The remaining notes are on the crystal's structure and ground state.", "Its volume ends 5% larger than in the measured structure from which it began, which is beyond the usual error."]}, "run_times": {"this_property": ["r²SCAN single point, 2 runs (5 atoms): 4 s (5×5×5 k-mesh) and 4 s (864 k-points) on 4 vCPUs (Intel Xeon).", "r²SCAN relaxation (5 atoms, 500 k-points, 2 steps): 5 s on 4 vCPUs (Intel Xeon 6975P-C).", "r²SCAN DFPT electron–phonon coupling with its ground state, Boltzmann resistivity and Eliashberg equations (5 atoms, 9×9×9 k-mesh, 3×3×3 q-mesh, 22×22×22 fine k- and q-mesh): 8.7 min on 16 vCPUs (AMD EPYC).", "r²SCAN DFPT electron–phonon coupling with its ground state, Boltzmann resistivity and Eliashberg equations (5 atoms, 9×9×9 k-mesh, 3×3×3 q-mesh, 30×30×30 fine k- and q-mesh): 5.0 min on 60 vCPUs (AMD EPYC).", "Together these used 7.3 vCPU-hours."]}}